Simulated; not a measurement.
{"formula": "RbTi2(PO4)3", "space_group": "R-3c", "property": "relaxed structure and ground state", "method": {"name": "vdW-DF3-opt2", "program": "VASP 6.6.1", "in_general": "The crystal is relaxed with density functional theory in VASP, a plane-wave PAW code, using vdW-DF3-opt2, a nonlocal van der Waals functional, with spin. DFT starts from a learned potential's guess (PET-MAD or PET-OMat) where that lies near the starting structure, and from the starting structure too where the guess goes far. A few collinear magnetic orders are tried wherever a moment survives, and the relaxation keeps the starting symmetry unless such an order lowers it. All this is at 0 K, for perfectly ordered crystals, without zero-point energy, spin–orbit coupling or a Hubbard U. VASP gives the energies, forces and stresses, and our own optimiser moves the atoms and the cell, with the stress corrected for the finite cutoff."}, "values": {"volume_Å3_per_atom": 13.27, "density_g_per_cm3": 3.24, "formation_energy_eV_per_atom": -2.706, "band_gap_eV": 2.79, "least_direct_gap_eV": 2.81, "magnetic_order": "none"}, "structure": {"cell": {"a": 8.349, "c": 23.744}, "sites": [["Rb", "6b", 0, 0, 0], ["Ti", "12c", 0, 0, 0.1509], ["P", "18e", 0.2786, 0, 0.25], ["O", "36f", 0.0319, 0.2009, 0.8979], ["O", "36f", 0.0676, 0.2127, 0.1993]], "relaxed_in": "vdW-DF3-opt2", "starting_structure": "a measured one from the Crystallography Open Database", "before_relaxation": {"space_group": "R-3c", "cell": {"a": 8.29, "c": 23.53}, "sites": [["Rb", "6b", 0, 0, 0], ["Ti", "12c", 0, 0, 0.1514], ["P", "18e", 0.2804, 0, 0.25], ["O", "36f", 0.0304, 0.2008, 0.8982], ["O", "36f", 0.0657, 0.2126, 0.1993]]}}, "measured": ["Measured at 295 K: a = 8.290 Å and c = 23.530 Å (Duhlev, Acta Crystallographica C, 1994; COD 2010095). The relaxed volume is 2.4% larger. In the measured cell, the relaxed fractional coordinates put every atom within 0.02 Å of its measured place."], "notes_on_the_results": {"notes": ["Relaxed RbTi₂(PO₄)₃: space group R-3c, 36 atoms in the primitive cell, 13.27 Å³ per atom, 3.24 g/cm³", "Neighbours: Rb has 12 O (6 at 2.88 and 6 at 3.39 Å) [6 more O at 4.03 Å]. Ti has 6 O (3 at 1.94 and 3 at 1.95 Å) [TiO₆ octahedron, angles 86 to 97°]. P has 4 O at 1.54 Å. O1 has 1 P at 1.54 Å, 1 Ti at 1.94 Å (P–O–Ti 160°) and 1 Rb at 2.88 Å. O2 has 1 P at 1.54 Å, 1 Ti at 1.95 Å (P–O–Ti 143°) and 1 Rb at 3.39 Å. The shortest Rb–Ti distance is 3.58 Å and Rb–P 3.62 Å.", "Formation energy: −2.706 eV per atom, from bcc Rb (space group Im-3m), ω-Ti (space group P6/mmm; vdW-DF3-opt2 puts this form 12 meV per atom lower than hcp Ti), black P (space group Cmce; measured enthalpies usually start from red P or else from white P, which lies higher) and O₂ molecules.", "Magnetism: no moments survive from a start with parallel spins.", "Band gap (vdW-DF3-opt2): 2.79 eV, indirect, from Γ to a point near k = (0, 0, 0.86). At their nearest, the two edges' k-points lie 0.23 Å⁻¹ apart. The least direct gap is 2.81 eV, at a point near k = (0, 0, 0.6). Here k is in the reciprocal axes of the conventional cell."]}, "run_times": {"this_calculation": ["The learned potential PET-MAD, first guess at the structure, which DFT may not use (36 atoms): 12 s on 4 vCPUs (Intel Xeon).", "VASP, vdW-DF3-opt2 single point, 2 runs (36 atoms): 3.2 min (50 k-points) and 3.2 min (16 k-points, spin-polarised, light settings) on 32 vCPUs (AMD EPYC).", "The learned potential PET-OMat, finite-difference Hessian to precondition DFT's relaxation (36 atoms): 12 s on 4 vCPUs (AMD EPYC).", "VASP, vdW-DF3-opt2 relaxation (36 atoms, 16 k-points, 4 steps): 5.3 min on 32 vCPUs (Intel Xeon).", "VASP, vdW-DF3-opt2 single point with band energies (36 atoms, 25 k-points, bands at 53 k-points): 14 min on 32 vCPUs (AMD EPYC).", "Together these used 14 vCPU-hours."]}}